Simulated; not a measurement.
{"formula": "Cr5B2P", "space_group": "I4/mcm", "property": "plasma frequency and Fermi velocity", "method": {"name": "r²SCAN", "program": "The DFT code and BoltzTraP2 26.3.1", "known_error": "In our tests on 28 metals, its plasma frequencies missed the measured ones by 13% in the median and were mostly too high, most of all in the magnets Fe and FeSn, at 1.7 and 2.6 times the measured."}, "notes": ["BoltzTraP2 interpolated the bands from 851 irreducible k-points. The sums over the Fermi surface are at 300 K, without spin–orbit coupling. The plasma frequency is Drude's, unscreened. All electrons are taken to have one mean free path λ, which isn't calculated. Correlations that make electrons heavier are left out.", "These are the figures of the magnetic order that is given, and can change much with that order.", "The remaining notes are on the crystal's structure and ground state.", "r²SCAN puts the magnetic metals Cr, Fe and Co too low in energy beside many of their compounds, so one that has been made can seem unstable, most of all where that element is among its competing phases.", "r²SCAN can give a metal moments that are too large, or that the real one lacks, and can choose the wrong order."], "caution": "The crystal's structure or ground state is in some doubt; see the notes after the results.", "values": {"plasma_frequency_eV": 2.81, "rms_fermi_velocity_1e5_m_per_s": 2.18, "resistivity_times_mean_free_path_1e-16_ohm_m2": 14.8, "lowest_plasma_frequency_eV": 2.7, "highest_plasma_frequency_eV": 2.86, "resistivity_times_mean_free_path_along_best_axis_1e-16_ohm_m2": 14.4, "resistivity_times_mean_free_path_along_worst_axis_1e-16_ohm_m2": 15.9, "spin_polarisation_of_current_percent": -20}, "structure": {"cell": {"a": 5.594, "c": 10.284}, "sites": [["Cr", "4c", 0, 0, 0], ["Cr", "16l", 0.171, 0.671, 0.138], ["B", "8h", 0.3835, 0.8835, 0], ["P", "4a", 0, 0, 0.25]], "relaxed_in": "r²SCAN", "starting_structure": "a calculated one from the Materials Project"}, "ground_state": {"method": "r²SCAN", "program": "dft", "energy_above_hull_meV_per_atom": 11, "magnetic_order": "ferrimagnetic", "kind_of_order_is_decided_in_this_method": false}, "notes_on_the_results": {"notes": ["The plasma frequency is 2.86 eV in the ab plane and 2.70 along c, with a root mean square of 2.81.", "The resistivity times λ is 14.4 × 10⁻¹⁶ Ω m² in the ab plane and 15.9 along c, with a harmonic mean of 14.8.", "The mean plasma frequency is 1.77 eV for the majority spin and 2.18 eV for the minority spin, which add in squares. In these sums the two spins have 0.35 and 0.29 states per eV and atom, with root-mean-square velocities of 1.86 and 2.50 × 10⁵ m/s. With one relaxation time, the current's spin polarisation is 20%, in favour of the minority spin.", "The remaining notes are on the crystal's structure and ground state.", "The magnetic order is undecided, since the lowest states are too close to rank with confidence."]}, "run_times": {"this_property": ["r²SCAN single point with band energies, 8 runs (16 atoms, 600 k-points, spin-polarised): from 17 s (bands at 50 k-points) to 50 s (bands at 426 k-points) on 16 vCPUs (AMD EPYC), summing to 4.4 min.", "BoltzTraP2, band interpolation and Boltzmann transport, 4 runs (16 atoms): from 9 s (17 bands, 50 irreducible k-points) to 15 s (17 bands, 851 irreducible k-points) on 4 vCPUs (AMD EPYC), summing to 43 s.", "Together these used 73 vCPU-minutes."]}}